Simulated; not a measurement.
{"formula": "SrIr2In5", "space_group": "Immm", "property": "electric field gradients and quadrupole couplings", "method": {"name": "r²SCAN", "program": "dft", "known_error": "These runs use's own PAW data, which differ from the ground state's."}, "notes": ["The gradients are for atoms at rest. Vzz is the tensor's principal value of largest size. A coupling is the size of eQVzz/h, for the isotope's tabulated quadrupole moment Q (Stone, IAEA, INDC(NDS)-0833, 2021). A site's number counts its element's sites in the structure's order.", "Spin–orbit coupling is left out, which can move the gradients at and beside Ir and In. In our tests it moved some heavy elements' by next to nothing, and Bi's in Bi₂Se₃ by over half.", "At Sr, In1 and In2, a coarser mesh of k-points may change the gradient by up to a quarter, or by 0.04 × 10²¹ V/m² where it is small."], "caution": "Some of these results are doubtful; see the notes after them.", "structure": {"cell": {"a": 4.271, "b": 7.929, "c": 11.071}, "sites": [["Sr", "2a", 0, 0, 0], ["Ir", "4j", 0.5, 0, 0.2655], ["In", "2d", 0.5, 0, 0.5], ["In", "8l", 0, 0.2009, 0.3464]], "relaxed_in": "r²SCAN", "starting_structure": "a calculated one from the Alexandria database"}, "values": {"sites": {"Sr": {"Vzz_1e21_V_per_m2": 6.31, "asymmetry": 0.2, "isotope": "87Sr", "quadrupole_coupling_size_MHz": 46.5, "highest_NQR_line_MHz": 7.73}, "Ir": {"Vzz_1e21_V_per_m2": 9.69, "asymmetry": 0.88, "Vzz_axis": "along a", "isotope": "191Ir", "quadrupole_coupling_size_MHz": 191, "highest_NQR_line_MHz": 107}, "In1": {"Vzz_1e21_V_per_m2": -31.3, "asymmetry": 0.1, "isotope": "115In", "quadrupole_coupling_size_MHz": 585, "highest_NQR_line_MHz": 97.4}, "In2": {"Vzz_1e21_V_per_m2": -9.37, "asymmetry": 0.84, "isotope": "115In", "quadrupole_coupling_size_MHz": 175, "highest_NQR_line_MHz": 27.4}}}, "ground_state": {"method": "r²SCAN", "program": "dft", "energy_above_hull_meV_per_atom": 23, "magnetic_order": "none"}, "notes_on_the_results": {"notes": ["By Löwdin's projections in the DFT code, Ir's d orbitals hold 8.26 electrons, and dxy + dx²−y² − (dxz + dyz)/2 − dz² is −0.07, with z along the axis of Vzz. These counts move charge from anions to cations, so they compare only between sites with like neighbours, and to about 0.03 electron. A positive imbalance makes Vzz more positive, but uneven p orbitals, which aren't counted, often outweigh it.", "The gradient at Ir is less sure than the known error says.", "Where the asymmetry is near 1, Vzz's sign and axis say little."]}, "run_times": {"this_property": ["r²SCAN single point with electric field gradients (8 atoms, 2,304 k-points): 2.0 min on 4 vCPUs (Intel Xeon).", "r²SCAN single point with electric field gradients on a coarser k-mesh as a check (8 atoms, 1,080 k-points): 27 s on 4 vCPUs (Intel Xeon).", "r²SCAN single point (8 atoms, 540 k-points): 25 s on 4 vCPUs (AMD EPYC).", "Together these used 12 vCPU-minutes."]}}